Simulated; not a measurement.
{"formula": "Lu2ZrO5", "space_group": "Cmcm", "property": "point defect", "of": {"defect": "Cl on O's site", "site": ["O", "8f", 0, 0.0481, 0.6182]}, "method": {"name": "HSE06 supercell at one k-point, with the atoms held where r²SCAN left them after a search in PBEsol, and corrected for its size", "program": "VASP 6.6.1, with our DFT code for the band gap and the permittivities, and pydefect 0.10.1 for the correction"}, "notes": ["Only the nearest neighbours are listed, so longer bonds may be left out.", "The remaining notes are on the crystal's structure and ground state.", "The gap in r²SCAN is typically 20 to 30% too narrow, by our tests."], "caution": "Some of these results are doubtful; see the notes after them.", "values": {"host_band_gap_eV": 5.8, "stable_charges": [1, 0, -1], "transition_levels": [{"charges": "+1/0", "above_valence_band_eV": 4.7, "below_conduction_band_eV": 1.1}, {"charges": "0/-1", "above_valence_band_eV": 5.25, "below_conduction_band_eV": 0.55}]}, "structure": {"cell": {"a": 4.059, "b": 10.937, "c": 10.772}, "sites": [["Lu", "8f", 0, 0.1397, 0.0641], ["Zr", "4c", 0, 0.8201, 0.25], ["O", "4c", 0, 0.2556, 0.25], ["O", "8f", 0, 0.0481, 0.6182], ["O", "8f", 0, 0.2948, 0.5828]], "relaxed_in": "r²SCAN", "starting_structure": "a calculated one, made by putting other elements into a structure from the Materials Project or the Crystallography Open Database and relaxing it with the learned potential PET-OMat"}, "ground_state": {"method": "r²SCAN", "program": "our DFT code", "energy_above_hull_meV_per_atom": 37, "magnetic_order": "none"}, "notes_on_the_results": {"notes": ["Charges from +1 to −1 were calculated, in a supercell of 80 atoms whose images lie 10.8 Å apart. There, at one mean-value k-point, away from Γ, VASP relaxed 13 defect structures with PBEsol, and then, with r²SCAN, the best at each charge that the defect held. A relaxation stops, often at its first step in the second functional, once it is predicted to gain under 4 meV more in the first or 8 meV in the second, and that gain is counted. One that runs out of steps may have up to 50 meV left. The size correction (after Kumagai and Oba) uses a static permittivity of 9.3 to 15.4 by axis. Of three sites it is on the one that is lowest at a charge of +1, by 0.75 and 0.93 eV in PBEsol. Its other charges were started only there, and on another site its levels may differ.", "VASP then ran HSE06 on three of the defect's structures and on the perfect cell, with the atoms held. Those are the states that were stable in r²SCAN or might become so, and the hybrid hasn't tested any other charge. The valence-band top is the perfect cell's highest level, moved by r²SCAN's step from its k-point to the true top, and the gap of 5.8 eV is HSE06's by our DFT code.", "As the Fermi level rises through the gap, the defect's charge goes from +1 to 0, then −1. (+1/0) lies 4.70 eV above the valence-band top and 1.10 eV below the conduction-band bottom. (0/−1) lies 5.25 eV above the valence-band top and 0.55 eV below the conduction-band bottom.", "Counting from the valence-band top, the study from r²SCAN's energies, in the same gap, has (+1/0) at 4.55 eV; (0/−1) at 5.15 eV.", "At a charge of +1, it has 2 Lu at 2.54 to 2.79 Å, 1 Zr at 2.56 Å and 6 O at 2.94 to 3.09 Å, where O had 1 Zr at 2.02 Å, 2 Lu at 2.13 to 2.20 Å and 3 O at 2.73 to 2.84 Å, and lies 1.1 Å off the site. At a charge of 0, with one unpaired electron and 55% of the atoms' spin on one Zr, it has 2 Lu at 2.59 to 2.87 Å, 1 Zr at 2.61 Å and 6 O at 2.84 to 3.15 Å, where O had 1 Zr at 2.02 Å, 2 Lu at 2.13 to 2.20 Å and 2 O at 2.73 to 2.84 Å, and lies 1.5 Å off the site. At a charge of −1, it has 1 Zr at 2.61 Å, 3 Lu at 2.63 to 3.17 Å and 5 O at 2.79 to 3.15 Å, where O had 1 Zr at 2.02 Å, 2 Lu at 2.13 to 2.20 Å and 1 O at 2.84 Å, and lies 1.6 Å off the site.", "HSE06 often makes so wide a gap too narrow, by a few tenths of an eV or, in the widest, by over 2 eV, so levels may lie further from one edge or both than is given, and one just inside the true gap may be missed."], "on_the_method": {"known_error": "Twenty donors' levels were 0.13 eV from measured ones on average, but the eight deeper than 0.1 eV were 0.3 off and the worst 1.2."}}, "run_times": {"this_property": ["Our DFT code, r²SCAN single point (16 atoms, 48 k-points): 6 s on 4 vCPUs (AMD EPYC 9R45).", "Our DFT code, HSE06 single point with band energies (16 atoms, 24 k-points, bands at 3 k-points): 78 s on 16 vCPUs (AMD EPYC).", "Our DFT code, r²SCAN single point with band energies (16 atoms, 96 k-points, bands at 4 k-points): 17 s on 4 vCPUs (AMD EPYC).", "Our DFT code, r²SCAN DFPT Γ-point phonons, permittivity and Born charges with their ground state (16 atoms, 48 k-points, further k-points of its own for the field's response): 3.4 min on 4 vCPUs (Intel Xeon Platinum 8488C).", "pydefect, finite-size charge corrections, 14 runs: 2 to 3 s each on 4 vCPUs (AMD EPYC), summing to 39 s.", "Its runs, timed or not, include those on the perfect crystal, and the semilocal search for the defect's structures."]}}